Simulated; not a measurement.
{"subject": "Diffusion of one Cr adatom on bare wurtzite ZnO(10-10)", "series": ["Adatoms on bare wurtzite ZnO(10-10), in which the adatom changes", "Cr adatoms on bare faces of compounds and semiconductors, in which the substrate changes"], "substrate": "The cell has Zn₆₄O₆₄ and one adatom, in 12.90 × 10.39 Å at 90°, and is 24.8 Å high. The slab was cut from the bulk crystal, with 4 bilayers, of which the lowest 2 are held. Its back is bare. Its lattice constants are r²SCAN+rVV10's. The clean slab was relaxed in each semilocal method, also from one random shake, which found nothing lower by over 0.02 eV.", "method": {"r²SCAN+rVV10": "Plane-wave PAW in the DFT code, with a cutoff of 570 eV (the middle of a smooth one), 2 × 2 k-points shifted off Γ, Gaussian smearing of 0.01 eV extrapolated to zero, and a dipole correction. Spin is collinear, with a free moment. Each site and saddle is converged to 0.03 eV/Å on DFT's own forces, and each saddle's DFT curvature along its path is negative or nearly zero, unless a doubt says otherwise. Forces had an SCF tolerance of 1e-6 eV an atom, which is looser than the default. Each energy had the default, and the program's search for lower electronic states.", "rev-vdW-DF2": "Converged in the same way in the same cell, with a cutoff of 510 eV. r²SCAN+rVV10's points didn't give its barriers, so it had a search of its own, from those paths.", "PBEsol": "Converged in the same way in the same cell, with a cutoff of 510 eV. r²SCAN+rVV10's points didn't give its barriers, so it had a search of its own, from those paths.", "HSE06+D3(BJ)": "Single points on r²SCAN+rVV10's structures, at 510 eV, with the search for lower electronic states. D3 has its published weights, under which its coefficients can jump along a path, so the barriers are HSE06's without it. Only each route's highest saddle was repeated.", "search": "The learned potential PET-OMat-S v1.0.0, corrected to this case's 74 r²SCAN+rVV10 points, proposed the structures. From 18 unlike places it found 5 sites and traced 12 paths between sites. Exchange with the surface's atoms isn't covered. Every energy here is DFT's, but which sites a saddle joins, and the stability of each point in other directions, rest on that corrected potential. Further rounds let routes stop at minima beneath the surface that lie above the lowest site, but DFT converged no lower route, so the sites and routes are the earlier rounds'.", "left_out": "The energies have no zero-point or thermal part, and no spin–orbit coupling. The cell is neutral, and the surface has no defects but those named."}, "known_errors": ["Against 87 measured barriers on flat faces, mostly of metals, r²SCAN+rVV10's median error is 26% (0.08 eV), more often too high than too low, which misses our mark of 20%. Between cases that share an adatom or a substrate and differ by over 0.1 eV, it has the right order in 169 of 186 pairs, with a mean error of 47% of the mean difference. The measurements have errors too, and those of different laboratories sometimes differ severalfold. Only 9 of them aren't on metals (Ge(001), Si(001), TiO2(110), graphene), and there the median error is 31% (0.09 eV), or 26% in PBEsol.", "Against 26 measured adsorption energies of metal atoms, nearly all on metals, r²SCAN+rVV10's median error is 26% (0.53 eV; always guessing the measured median gives 15%), and it binds too strongly in 21. That misses our mark of 10%.", "A harder search from other starts, begun on another potential, was made for 19 random cases of this sort (4 slower ones, on the less symmetric faces above all, had not ended, and may do worse). It changed 1 of 18 barriers by over 0.03 eV (+0.12 eV), and 3 more had a value in only one of the searches. Rearranged structures are only met by chance, and it met one over 0.1 eV below the usual search's lowest in 4 of those cases. In one its lowest site was 0.1 eV (3%) lower.", "Thicker or wider slabs of this sort weren't tried with an adatom."], "meanings": "An adsorption energy is from the clean slab and the free atom, and is negative where the atom binds. A barrier for hopping is the highest saddle on the lowest route that was found from the adatom's lowest site to a copy of it, less that site's energy. A structure counts as rearranged, and not as a site, if an atom of the slab has left its place, or if the adatom lies over 2 Å below where it would touch the slab from above (by covalent radii).", "doubts": ["Some of these results are doubtful; see the notes after them."], "energies_eV": {"barrier for hopping, in the easiest direction": {"r²SCAN+rVV10": 0.096, "rev-vdW-DF2": 0.166, "PBEsol": 0.234, "HSE06": 0.206}, "barrier for hopping, in any other direction": {"r²SCAN+rVV10": 1.07, "rev-vdW-DF2": 1.363, "PBEsol": 1.407, "HSE06": 0.949}, "adsorption energy": {"r²SCAN+rVV10": -1.917, "rev-vdW-DF2": -2.215, "PBEsol": -2.216, "HSE06+D3(BJ)": -1.751}, "adsorption energy in the rearranged structure": {"r²SCAN+rVV10": -2.624}}, "agreement_between_methods": ["The barrier for hopping spans 0.138 eV among these 4 methods, or 79% of their mean size.", "The adsorption energy spans 0.465 eV among these 4 methods, or 23% of their mean size.", "They agree on the sign of each energy that more than one of them gives."], "rates_per_second": {"about": "At 25, 100, 250 and 400 °C, for crossing one copy of that saddle from the site that its barrier counts from, by transition-state theory with no tunnelling or recrossing. Every method takes r²SCAN+rVV10's prefactors, which treat the adatom alone, on a held slab, as a quantum harmonic oscillator. The prefactors haven't been checked against measurements, and an error of 0.1 eV in a barrier changes a rate 49-fold at 25 °C and 5.6-fold at 400 °C.", "hopping, in the easiest direction": {"prefactor": "1.3e13, 1.2e13, 1.2e13, 1.2e13 (from vibrations of 3.6, 5.1 and 8.8 THz at the site, and 2.2 and 6.2 THz across the saddle)", "note": "The barrier is under 3 kT from 100 °C in r²SCAN+rVV10, and from 400 °C in rev-vdW-DF2. The motion is then no longer by separate hops, and the rate is only a scale.", "r²SCAN+rVV10": "3.1e11, 6.3e11, 1.4e12, 2.3e12", "rev-vdW-DF2": "2.0e10, 7.1e10, 3.1e11, 6.9e11", "PBEsol": "1.4e9, 8.6e9, 6.8e10, 2.1e11", "HSE06": "4.2e9, 2.1e10, 1.3e11, 3.5e11", "fastest_over_slowest": "2.2e2, 73, 21, 11"}, "hopping, in any other direction": {"prefactor": "2.9e13, 2.7e13, 2.7e13, 2.6e13 (from vibrations of 3.6, 5.1 and 8.8 THz at the site, and 2.0 and 3.1 THz across the saddle)", "r²SCAN+rVV10": "2.3e-5, 9.7e-2, 1.3e3, 2.5e5", "rev-vdW-DF2": "2.6e-10, 1.1e-5, 2.0e0, 1.6e3", "PBEsol": "4.7e-11, 2.7e-6, 7.4e-1, 7.6e2", "HSE06": "2.6e-3, 4.2e0, 1.9e4, 2.1e6", "fastest_over_slowest": "5.5e7, 1.5e6, 2.6e4, 2.7e3"}}, "routes_in_r²SCAN+rVV10": {"barrier for hopping, in the easiest direction": "The route runs along [1-210]. On the corrected potential the route has 5 moves, of 1.1, 1.3, 0.3, 0.5 and 0.3 Å, and advances by (-3.2, 0.0) Å.", "barrier for hopping, in any other direction": "The route runs across [1-210]. On the corrected potential the route has 3 moves, of 0.3, 3.8 and 1.4 Å, and advances by (0.0, -5.2) Å."}, "sites_and_saddles_in_r²SCAN+rVV10": {"lowest site": {"nearest_neighbours_A": "1 O at 1.87, 1 O at 2.23, 1 Zn at 2.53, 1 Zn at 2.65", "height_over_the_clean_slab's_outermost_atom_A": 1.32, "most_displaced_atom_of_the_slab": "O, by 0.97 Å, with its neighbours 1 Cr at 1.87, 1 Zn at 2.00, 1 Zn at 2.04 Å", "adatom's_Bader_charge_e": 0.93, "adatom's_Hirshfeld_moment_muB": 3.93, "cell's_moment_muB": 4.0, "highest_filled_and_lowest_empty_level_at_the_sampled_k_points_from_the_vacuum_eV": {"r²SCAN+rVV10": [-4.36, -3.78], "HSE06+D3(BJ)": [-4.86, -3.31]}, "atoms_around_the_adatom_A": "Cr 0.00 0.00 0.00; O -1.01 1.08 -1.13; O 1.89 0.09 -1.19; Zn -1.12 -1.95 -1.15; Zn 0.55 0.88 -2.43; Zn 1.98 -1.76 -1.66; O 0.40 -2.57 -2.33; Zn -2.75 0.75 -2.07; Zn -1.09 3.18 -1.52; O 0.64 2.80 -2.42; O 0.48 0.06 -4.15"}, "saddle of the hop in the easiest direction": {"energy_over_the_lowest_site_eV": 0.096, "nearest_neighbours_A": "2 O at 2.02, 1 Zn at 2.59, 2 Zn at 2.94", "height_over_the_clean_slab's_outermost_atom_A": 1.4, "most_displaced_atom_of_the_slab": "Zn, by 0.28 Å", "adatom's_Bader_charge_e": 0.78, "adatom's_Hirshfeld_moment_muB": 4.5, "cell's_moment_muB": 4.0, "highest_filled_and_lowest_empty_level_at_the_sampled_k_points_from_the_vacuum_eV": {"r²SCAN+rVV10": [-3.95, -3.85], "HSE06+D3(BJ)": [-3.64, -3.39]}, "adatom's_rough_share_of_the_motion_along_the_path": 0.76, "atoms_around_the_adatom_A": "Cr 0.00 0.00 0.00; O 1.54 0.08 -1.30; O -1.54 0.08 -1.30; Zn 0.00 0.73 -2.49; Zn 1.62 -1.81 -1.66; Zn -1.62 -1.81 -1.66; O 0.00 -2.53 -2.38; O 0.00 2.65 -2.36; Zn 3.23 0.67 -2.18; Zn -3.23 0.67 -2.18"}, "saddle of the hop in another direction": {"energy_over_the_lowest_site_eV": 1.07, "nearest_neighbours_A": "2 Zn at 2.77", "height_over_the_clean_slab's_outermost_atom_A": 1.97, "most_displaced_atom_of_the_slab": "Zn, by 0.11 Å", "adatom's_Bader_charge_e": 0.34, "adatom's_Hirshfeld_moment_muB": 5.35, "cell's_moment_muB": 6.0, "highest_filled_and_lowest_empty_level_at_the_sampled_k_points_from_the_vacuum_eV": {"r²SCAN+rVV10": [-4.69, -3.78], "HSE06+D3(BJ)": [-4.88, -3.34]}, "adatom's_rough_share_of_the_motion_along_the_path": 0.97, "atoms_around_the_adatom_A": "Cr 0.00 0.00 0.00; Zn 1.61 0.39 -2.22; Zn -1.61 0.39 -2.22; O 0.00 -0.39 -2.98; O 1.61 2.23 -1.96; O -1.61 2.23 -1.96; Zn 0.00 -2.34 -2.80; O -1.61 -2.95 -1.95; O 1.61 -2.96 -1.95; Zn 0.00 2.83 -2.80"}, "other site 1": {"energy_over_the_lowest_site_eV": 0.02, "nearest_neighbours_A": "1 O at 1.82, 1 Zn at 2.50", "height_over_the_clean_slab's_outermost_atom_A": 1.65, "most_displaced_atom_of_the_slab": "O, by 1.00 Å, with its neighbours 1 Cr at 1.82 Å", "adatom's_Bader_charge_e": 0.78, "adatom's_Hirshfeld_moment_muB": 4.1, "cell's_moment_muB": 4.0, "highest_filled_and_lowest_empty_level_at_the_sampled_k_points_from_the_vacuum_eV": {"r²SCAN+rVV10": [-5.07, -3.56]}, "atoms_around_the_adatom_A": "Cr 0.00 0.00 0.00; O -0.02 1.15 -1.41; Zn -0.02 -1.97 -1.54; Zn 1.65 0.83 -2.51; Zn -1.69 0.83 -2.50; O 3.16 0.10 -1.62; O -3.21 0.10 -1.62; Zn -0.02 3.26 -1.87; O 1.52 -2.53 -2.60; O -1.56 -2.53 -2.60; Zn 3.13 -1.72 -1.98; Zn -3.17 -1.72 -1.98"}, "other site 2": {"energy_over_the_lowest_site_eV": 0.044, "nearest_neighbours_A": "1 O at 1.89, 1 O at 2.14, 1 Zn at 2.60, 1 Zn at 2.67", "height_over_the_clean_slab's_outermost_atom_A": 1.39, "most_displaced_atom_of_the_slab": "Zn, by 0.49 Å", "adatom's_Bader_charge_e": 0.81, "adatom's_Hirshfeld_moment_muB": 4.07, "cell's_moment_muB": 4.0, "highest_filled_and_lowest_empty_level_at_the_sampled_k_points_from_the_vacuum_eV": {"r²SCAN+rVV10": [-4.23, -3.85]}, "atoms_around_the_adatom_A": "Cr 0.00 0.00 0.00; O -1.26 0.28 -1.38; O 1.71 0.22 -1.26; Zn -1.32 -1.81 -1.31; Zn 0.27 0.87 -2.50; Zn 1.77 -1.67 -1.63; O 0.20 -2.40 -2.44; O 0.26 2.81 -2.39; Zn -2.98 0.80 -2.18; Zn 3.41 0.81 -2.14"}, "rearranged structure": {"energy_over_the_lowest_site_eV": -0.707, "place": "beneath the surface", "nearest_neighbours_A": "1 O at 1.84, 2 O at 1.91, 1 O at 1.97", "height_over_the_clean_slab's_outermost_atom_A": -0.87, "most_displaced_atom_of_the_slab": "Zn, by 3.01 Å, with its neighbours 1 O at 2.08, 1 Zn at 2.45, 1 Zn at 2.98, 1 Cr at 2.98 Å", "adatom's_Bader_charge_e": 1.74, "adatom's_Hirshfeld_moment_muB": 2.74, "cell's_moment_muB": 4.0, "atoms_around_the_adatom_A": "Cr 0.00 0.00 0.00; O 1.55 -0.62 0.76; O 0.16 1.89 -0.14; O 0.06 -0.67 -1.79; O -1.52 -0.84 0.94; Zn -1.64 0.64 2.41; Zn 1.69 -2.49 0.51; Zn -1.50 2.60 0.95; Zn -1.58 -2.69 0.57; Zn -3.20 -0.10 -0.02; Zn -1.56 -0.09 -2.85; Zn 0.08 2.58 -2.03; Zn 1.71 -0.09 -2.83; Zn 3.31 -0.06 0.02; Zn 1.75 2.76 0.52; O 0.08 -3.32 -0.08; Zn 0.08 -2.69 -2.00; O -3.06 1.85 -0.08; O -3.13 -0.75 -1.88; O -1.51 1.86 -2.89; O 3.33 1.89 -0.08; O 1.70 1.87 -2.88; O 3.29 -0.71 -1.88"}}, "in_the_other_searches": {"rev-vdW-DF2": {"lowest site": {"nearest_neighbours_A": "2 O at 1.87, 1 Zn at 2.60, 1 Zn at 2.76, 1 Zn at 2.77", "size_of_the_adatom's_moment_muB": 3.44}, "saddle of the easiest hop": {"nearest_neighbours_A": "1 O at 1.82, 1 Zn at 2.50", "size_of_the_adatom's_moment_muB": 3.97}}, "PBEsol": {"lowest site": {"nearest_neighbours_A": "1 O at 1.85, 1 O at 1.86, 1 Zn at 2.54, 1 Zn at 2.72, 1 Zn at 2.75", "size_of_the_adatom's_moment_muB": 3.43}, "saddle of the easiest hop": {"nearest_neighbours_A": "1 O at 1.80, 1 Zn at 2.47", "size_of_the_adatom's_moment_muB": 3.95}}}, "clean_surface": {"band_edges_on_a_Γ_centred_2x2_mesh_from_the_vacuum_eV": {"r²SCAN+rVV10": [-5.91, -4.65], "HSE06+D3(BJ)": [-6.7, -4.17]}, "the_same_at_the_k_points_of_the_adatom's_runs,_which_can_miss_the_edges": {"r²SCAN+rVV10": [-6.07, -4.2], "HSE06+D3(BJ)": [-6.86, -3.74]}}, "free_atom": {"moment_muB": {"r²SCAN+rVV10": 6.0, "rev-vdW-DF2": 6.0, "PBEsol": 6.0, "HSE06+D3(BJ)": 6.0}}, "notes_on_the_results": {"doubts": ["The search met a structure in which the atom has gone beneath the surface, or displaced or reacted with its atoms, and which is 0.71 eV lower in r²SCAN+rVV10. So any barriers are those of a metastable adatom, and the barrier to that structure, which wasn't calculated, may be lower.", "In r²SCAN+rVV10 the rearranged structure has partly filled or nearly touching levels, so the energy and moment there may depend on the cell and the k-mesh, and no polaron was sought.", "For the saddle of the hop in the easiest direction, the program warned in HSE06+D3(BJ) that the gap may close between the k-points.", "In r²SCAN+rVV10, rev-vdW-DF2, PBEsol and HSE06+D3(BJ) the spin differs between a site and its saddle. The barrier assumes that it changes freely, and a crossing of the two states elsewhere on the path could lie higher."]}, "run_times": ["r²SCAN+rVV10 relaxation of a clean slab (128 atoms): 177 s on 16 vCPUs (AMD EPYC).", "search for sites and paths on the learned potential PET-OMat-S v1.0.0 (129 atoms): 115 s on 16 vCPUs (Intel Xeon).", "r²SCAN+rVV10 single points that steer the search in the DFT code, 9 runs (129 atoms): 16 to 40 s each on one H100.", "search for sites and paths on the learned potential PET-OMat-S v1.0.0, corrected to the DFT points so far, 13 runs (129 atoms): 165 to 632 s each on 16 vCPUs (AMD EPYC, Intel Xeon).", "r²SCAN+rVV10 points that settle a minimum, and its search for lower states, in the DFT code, 4 runs (129 atoms): 42 to 96 s each on one H100.", "r²SCAN+rVV10 points that settle a saddle, and its search for lower states, in the DFT code, 6 runs (129 atoms): 49 to 294 s each on one H100.", "r²SCAN+rVV10 single point of a clean slab, with the search for lower states, in the DFT code (128 atoms): 124 s on 16 vCPUs (AMD EPYC).", "r²SCAN+rVV10 states of a free atom in the DFT code (1 atoms): 37 s on 8 vCPUs (AMD EPYC).", "r²SCAN+rVV10 single point of a clean slab, for its band edges, in the DFT code (128 atoms): 7 s on one H200.", "r²SCAN+rVV10 single points for the adatom's vibrations in the DFT code, 3 runs (129 atoms): 42 s each on one H100.", "rev-vdW-DF2 relaxation of a clean slab, 2 runs (128 atoms): 33 to 136 s each on 16 vCPUs (AMD EPYC).", "rev-vdW-DF2 single point of a clean slab, with the search for lower states, in the DFT code (128 atoms): 88 s on 16 vCPUs (AMD EPYC).", "rev-vdW-DF2 states of a free atom in the DFT code (1 atoms): 26 s on 8 vCPUs (AMD EPYC).", "rev-vdW-DF2 points that settle a saddle, and its search for lower states, in the DFT code, 6 runs (129 atoms): 49 to 89 s each on one H100.", "rev-vdW-DF2 points that settle a minimum, and its search for lower states, in the DFT code, 3 runs (129 atoms): 33 to 63 s each on one H100.", "rev-vdW-DF2 single points that steer the search in the DFT code, 7 runs (129 atoms): 19 to 29 s each on one H100.", "PBEsol relaxation of a clean slab, 2 runs (128 atoms): 18 to 107 s each on 16 vCPUs (AMD EPYC).", "PBEsol single point of a clean slab, with the search for lower states, in the DFT code (128 atoms): 101 s on 16 vCPUs (AMD EPYC).", "PBEsol states of a free atom in the DFT code (1 atoms): 13 s on 8 vCPUs (AMD EPYC).", "PBEsol points that settle a saddle, and its search for lower states, in the DFT code, 4 runs (129 atoms): 40 to 62 s each on one H100.", "PBEsol points that settle a minimum, and its search for lower states, in the DFT code, 3 runs (129 atoms): 40 to 82 s each on one H100.", "PBEsol single points that steer the search in the DFT code, 7 runs (129 atoms): 18 to 28 s each on one H100.", "HSE06+D3(BJ) single point of a clean slab, with the search for lower states, in the DFT code (128 atoms): 51 s on one H200.", "HSE06+D3(BJ) states of a free atom in the DFT code (1 atoms): 27 s on 8 vCPUs (AMD EPYC).", "HSE06+D3(BJ) single point of a clean slab, for its band edges, in the DFT code (128 atoms): 11 s on one H200.", "HSE06+D3(BJ) single points, with the search for lower states, in the DFT code (129 atoms): 236 s on one H100."]}